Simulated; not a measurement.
{"formula": "La4GePS2", "space_group": "P2/m", "property": "electric field gradients and quadrupole couplings", "method": {"name": "r²SCAN+rVV10", "program": "dft", "known_error": "In our tests on 74 crystals, 83 quadrupole couplings of various elements lay typically 10% from the measured ones, and within 25% four times in five, though small ones can be far off."}, "notes": ["The gradients are for atoms at rest. Vzz is the tensor's principal value of largest size. A coupling is the size of eQVzz/h, for the isotope's tabulated quadrupole moment Q (Stone, IAEA, INDC(NDS)-0833, 2021). A site's number counts its element's sites in the structure's order."], "caution": "Some of these results are doubtful; see the notes after them.", "structure": {"cell": {"a": 7.354, "b": 4.273, "c": 7.394, "beta": 109.65}, "sites": [["La", "2m", 0.2452, 0, 0.747], ["La", "2n", 0.2484, 0.5, 0.2512], ["Ge", "1a", 0, 0, 0], ["P", "1f", 0, 0.5, 0.5], ["S", "1e", 0.5, 0.5, 0], ["S", "1g", 0.5, 0, 0.5]], "relaxed_in": "r²SCAN+rVV10", "starting_structure": "a calculated one from the Alexandria database"}, "values": {"sites": {"La1": {"Vzz_1e21_V_per_m2": -2.11, "asymmetry": 0.49, "Vzz_axis": "towards a neighbouring Ge", "isotope": "139La", "quadrupole_coupling_size_MHz": 10.5, "highest_NQR_line_MHz": 2.19}, "La2": {"Vzz_1e21_V_per_m2": 2.26, "asymmetry": 0.64, "Vzz_axis": "at 16° to its shortest bond (to P)", "isotope": "139La", "quadrupole_coupling_size_MHz": 11.3, "highest_NQR_line_MHz": 2.31}, "Ge": {"Vzz_1e21_V_per_m2": 0.75, "asymmetry": 0.1, "isotope": "73Ge", "quadrupole_coupling_size_MHz": 3.56, "highest_NQR_line_MHz": 0.593}, "P": {"Vzz_1e21_V_per_m2": 0.74, "asymmetry": 0.5}, "S1": {"Vzz_1e21_V_per_m2": -1.2, "asymmetry": 0.17, "isotope": "33S", "quadrupole_coupling_size_MHz": 2.02, "highest_NQR_line_MHz": 1.01}, "S2": {"Vzz_1e21_V_per_m2": -1.07, "asymmetry": 0.04, "isotope": "33S", "quadrupole_coupling_size_MHz": 1.79, "highest_NQR_line_MHz": 0.897}}}, "ground_state": {"method": "r²SCAN+rVV10", "program": "dft", "energy_above_hull_meV_per_atom": 12, "magnetic_order": "none"}, "notes_on_the_results": {"notes": ["At Ge, P, S1 and S2, a coarser mesh of k-points may change the gradient by up to a quarter, or by 0.04 × 10²¹ V/m² where it is small."]}, "run_times": {"this_property": ["r²SCAN+rVV10 single point with electric field gradients, 2 runs (8 atoms): 10 s (864 k-points) and 20 s (1,760 k-points) on 16 vCPUs (AMD EPYC)."]}}